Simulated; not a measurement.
{"formula": "Ni2(SeO3)F2", "space_group": "Pnma", "property": "magnetic ground state among collinear orders", "method": {"name": "r²SCAN+U (U = 2.4 eV on Ni)", "program": "dft", "known_error": "On oxides and halides with a U in our tests, it told rightly whether a magnet has a net moment or is an antiferromagnet in 158 of 184, missed measured ordered moments by 0.3 μB on average, and gave an order to 10 of 11 that really have none. Its competing phases and elements may have used any of our builds. Put on one zero, their energies agreed within 0.13 meV per atom in nine of ten, but about one magnetic run in fifty ended in another state."}, "notes": ["The moments are spins alone, and a site's is that within a sphere whose radius is about 0.4 of its atom's shortest bond.", "In our tests on oxides of divalent Mn or Ni, the gap in r²SCAN with a U was mostly too narrow, by up to 1.8 eV."], "caution": "Some of these results are doubtful; see the notes after them.", "values": {"magnetic_order": "antiferromagnetic", "kind_of_order_is_decided_in_this_method": true, "net_moment_μB_per_formula_unit": 0.0, "site_moments_μB": {"Ni": [1.73, -1.73], "F": [0.03, -0.03]}, "list_of_orders": [{"order": "the ground state's order (spins opposed in all of the Ni–Ni pairs at 3.15 Å and none at 3.58 Å)", "energy_meV_per_magnetic_atom": -10.4}, {"order": "spins opposed in none of the Ni–Ni pairs at 3.15 Å and all at 3.58 Å", "energy_meV_per_magnetic_atom": -10.3}, {"order": "spins opposed in half of the Ni–Ni pairs at 3.15 Å and all at 3.58 Å", "energy_meV_per_magnetic_atom": -9.7}, {"order": "spins opposed in all of the Ni–Ni pairs at 3.15 Å and all at 3.58 Å", "energy_meV_per_magnetic_atom": -9.3}, {"order": "parallel spins", "energy_meV_per_magnetic_atom": 0}]}, "structure": {"cell": {"a": 7.166, "b": 9.926, "c": 5.24}, "sites": [["Ni", "8d", 0.0891, 0.0626, 0.2484], ["Se", "4c", 0.3158, 0.25, 0.6501], ["O", "4c", 0.1651, 0.25, 0.3906], ["O", "8d", 0.0371, 0.6203, 0.0781], ["F", "8d", 0.1607, 0.5462, 0.5702]], "relaxed_in": "r²SCAN+U (U = 2.4 eV on Ni)", "starting_structure": "a guess, made by putting other elements into another crystal's structure, and relaxing or resizing it with learned potentials"}, "ground_state": {"method": "r²SCAN+U", "program": "dft", "energy_above_hull_meV_per_atom": 0}, "notes_on_the_results": {"notes": ["By their coarse meshes of k-points, the list's energies can be several meV off.", "Spins are opposed in all of the Ni–Ni pairs at 3.15 Å and in all at 3.18 Å. The spins form alternating (011) layers, 1.7 to 2.9 Å apart.", "This is the lowest state found from 37 collinear starts. The list's distances and energies, per Ni, are from rougher runs with fewer k-points, on the structure relaxed from parallel spins. With the full k-points, and relaxed only where that promised a gain, this state lies 10.3 meV per Ni below parallel spins. Relaxing this order promised next to no gain, so its structure is the one to which the parallel start relaxed. The list leaves out further states, from −8.8 up."]}}